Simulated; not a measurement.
{"material": "amorphous Al₉₅La₅ oxide", "family": "amorphous high-κ oxides", "design": {"base": "Al", "second": "La", "second_percent": 5, "third": null, "third_percent": 0, "fourth": null, "fourth_percent": 0, "nitrogen": 0}, "nominal_atomic_percent": {"Al": 38.0, "La": 2.0, "O": 60.0}, "method": "One cell of this glass, which learned potentials quenched from the melt and DFT then relaxed. One cell's values scatter about the glass's. Springs kept the hot anions from pairing. So fast a quench leaves more disorder than a real glass has, and the composition may really crystallise or unmix. VASP then calculated the cells in r²SCAN+rVV10 at one k-point, without spin. A cell counts as relaxed if no force is over 0.15 eV/Å. A learned potential proposes how the ions follow a strain or a field, and directions in which it slides are pinned. That can leave one cell's modulus a fifth too high. The moduli are Voigt's averages, an upper bound. Neighbours are counted within 1.32 times the cation's usual distance to its three nearest anions, and their means are over the cations. The mean bond length averages each kind of bond's median. The formation energy is from the elements' crystals and molecules, whose runs had their own cutoff and k-meshes, with no correction. ε∞ and the Born charges are plain r²SCAN's. The spectrum is VASP's r²SCAN+U, with a U of 3 eV on La's 4f shell, in Dudarev's form. It is of independent electrons on a 2×2×2 mesh, with the empty bands raised by HSE06's shift from r²SCAN+U's levels. Tauc's line is fitted where α is 30,000 to 200,000 per cm, and no gap is given where it ends well below the cells' lowest transitions. The index is at 633 nm, from ε∞ in a finite field, with that spectrum's dispersion.", "check_against_measurements": {"summary": "Against measurements on dense films and bulk glasses of oxides and oxynitrides, this method's mean error, and its root-mean-square error in a change, were: density 1% low and 5% (45 cases); Young's modulus 18% low and 21% (29 cases); index 1% high and 3% (34 cases); dielectric constant κ 3% low and 37% (76 cases); Tauc gap 13% low and 23% (31 cases, and 1 with no value). Over amorphous materials of all sorts, they were 1% high and 2% for 50 bond lengths, and 1% high and 13% for 53 coordination numbers. No formation energy or thermal conductivity was compared. Those cases had no U on La, so the Tauc gap and the index with it haven't been compared with measurements.", "properties": {"density": {"bar": "met", "least_change_taken_as_resolved": "12%"}, "Young's modulus": {"bar": "missed, with an error in a change of 21% (23% among films), against a bar of 11% and 64% for predicting no change", "least_change_taken_as_resolved": "26%"}, "refractive index": {"bar": "missed, with an error in a change of 4.1% among films, against a bar of 3.5% and 19% for predicting no change", "least_change_taken_as_resolved": "7%"}, "dielectric constant κ": {"bar": "missed, with an error in a change of 37% (45% among films), against a bar of 15% and 90% for predicting no change", "least_change_taken_as_resolved": "57%"}, "Tauc gap": {"bar": "missed, with an error in a change of 23%, against a bar of 9% and 39% for predicting no change", "least_change_taken_as_resolved": "26%"}, "mean bond length": {"bar": "missed, with an error in a change of 2.7% among films, against a bar of 2% and 22% for predicting no change", "least_change_taken_as_resolved": "4%"}, "mean coordination number": {"bar": "missed, with an error in a change of 13% (15% among films), against a bar of 10% and 69% for predicting no change", "least_change_taken_as_resolved": "17%"}}}, "atoms_in_the_cell": {"Al": 38, "La": 2, "O": 60}, "density_g_per_cm3": 3.323, "youngs_modulus_gpa": 154.89, "mean_coordination": 4.725, "mean_bond_length_angstrom": 1.867, "formation_energy_ev_per_atom": -3.241, "static_dielectric_constant": 8.143, "refractive_index": 1.685, "tauc_gap_ev": 5.776, "bulk_modulus_gpa": 116.255, "shear_modulus_gpa": 60.601, "electronic_dielectric_constant": 2.797, "hse06_gap_between_levels_at_gamma_ev": 5.538, "failures": [], "structure_from_the_learned_potential": {"cubic_cell_side_angstrom": 10.423, "positions_angstrom": {"Al": [[7.708, 6.564, 1.365], [2.598, 1.151, 8.313], [0.769, 1.178, 5.459], [1.002, 9.039, 0.592], [2.915, 2.963, 2.187], [2.416, 6.265, 6.627], [4.515, 2.675, 10.418], [6.908, 1.706, 4.984], [7.177, 7.274, 4.103], [10.058, 2.327, 8.237], [2.633, 3.581, 5.769], [4.639, 5.645, 1.574], [8.415, 4.216, 0.104], [0.687, 2.955, 3.523], [5.48, 4.732, 4.683], [5.325, 7.446, 6.425], [10.354, 4.454, 5.764], [7.945, 9.398, 6.378], [2.257, 9.093, 6.636], [8.545, 10.404, 9.984], [1.183, 6.423, 3.762], [0.897, 3.159, 0.039], [4.207, 7.118, 3.847], [3.227, 7.846, 9.81], [1.664, 9.083, 3.675], [5.705, 5.412, 9.589], [9.966, 7.621, 5.856], [10.404, 10.084, 8.17], [4.828, 2.166, 6.402], [6.31, 8.243, 8.867], [2.994, 5.144, 9.005], [7.241, 1.798, 1.595], [5.417, 0.163, 9.896], [8.169, 4.195, 3.284], [0.635, 5.946, 0.671], [4.526, 9.839, 4.765], [3.622, 10.312, 1.665], [5.975, 8.441, 1.385]], "La": [[7.5, 4.616, 7.032], [8.945, 10.044, 3.28]], "O": [[2.442, 4.599, 7.329], [7.826, 5.898, 3.088], [1.381, 2.095, 9.172], [4.712, 8.855, 9.373], [6.947, 7.667, 0.058], [9.685, 3.237, 9.856], [1.146, 2.895, 1.741], [6.301, 5.435, 0.941], [3.126, 1.895, 6.775], [5.218, 0.97, 5.115], [2.546, 7.535, 3.614], [7.152, 1.322, 3.254], [7.263, 4.531, 9.268], [2.924, 6.853, 8.3], [2.534, 3.094, 3.85], [4.031, 3.95, 1.298], [0.178, 7.854, 4.157], [10.115, 9.49, 9.909], [1.287, 7.642, 6.5], [6.083, 1.885, 0.265], [1.552, 10.013, 5.245], [2.737, 9.39, 0.448], [0.059, 1.327, 3.863], [9.739, 4.012, 4.04], [4.154, 1.253, 9.197], [5.835, 6.552, 8.149], [8.285, 8.232, 5.062], [8.056, 0.449, 5.498], [1.886, 9.891, 8.167], [0.357, 1.068, 7.1], [0.975, 2.952, 5.566], [9.085, 0.922, 8.662], [6.396, 6.156, 5.391], [6.525, 2.427, 6.695], [8.404, 0.559, 1.154], [0.722, 9.522, 2.235], [3.504, 1.588, 1.295], [9.437, 5.953, 6.121], [3.373, 9.948, 3.375], [6.907, 3.646, 4.425], [8.052, 3.412, 1.68], [4.436, 3.754, 5.664], [1.56, 4.756, 10.084], [7.391, 8.145, 2.439], [4.499, 4.058, 9.189], [4.031, 6.231, 10.352], [4.725, 7.438, 2.072], [5.513, 8.301, 4.451], [1.384, 7.402, 0.094], [3.929, 6.575, 5.688], [1.496, 5.364, 5.18], [3.955, 9.101, 6.275], [9.508, 8.944, 7.121], [6.545, 8.641, 7.1], [9.538, 3.592, 7.136], [0.972, 5.586, 2.309], [4.598, 5.423, 3.373], [9.187, 5.799, 0.597], [5.325, 10.035, 1.231], [6.979, 9.925, 9.346]]}}, "structure_relaxed_by_dft": {"cubic_cell_side_angstrom": 10.419, "positions_angstrom": {"Al": [[7.702, 6.568, 1.358], [2.587, 1.145, 8.308], [0.788, 1.168, 5.472], [1.005, 9.04, 0.584], [2.924, 2.961, 2.194], [2.413, 6.252, 6.613], [4.509, 2.68, 10.406], [6.911, 1.71, 4.985], [7.176, 7.269, 4.101], [10.062, 2.331, 8.25], [2.639, 3.567, 5.768], [4.633, 5.646, 1.566], [8.406, 4.216, 0.107], [0.699, 2.942, 3.544], [5.473, 4.729, 4.69], [5.314, 7.443, 6.413], [10.355, 4.454, 5.76], [7.94, 9.403, 6.376], [2.26, 9.066, 6.651], [8.534, 10.398, 9.975], [1.167, 6.434, 3.759], [0.899, 3.156, 0.057], [4.198, 7.107, 3.838], [3.224, 7.847, 9.796], [1.663, 9.088, 3.678], [5.699, 5.412, 9.58], [9.952, 7.623, 5.857], [10.4, 10.078, 8.171], [4.83, 2.155, 6.417], [6.303, 8.243, 8.853], [2.988, 5.148, 8.998], [7.234, 1.8, 1.595], [5.412, 0.168, 9.881], [8.165, 4.196, 3.288], [0.626, 5.958, 0.651], [4.525, 9.828, 4.768], [3.618, 10.311, 1.665], [5.96, 8.437, 1.377]], "La": [[7.512, 4.606, 7.032], [8.942, 10.043, 3.28]], "O": [[2.429, 4.59, 7.323], [7.825, 5.899, 3.083], [1.386, 2.09, 9.189], [4.706, 8.855, 9.36], [6.943, 7.672, 0.051], [9.682, 3.235, 9.867], [1.151, 2.895, 1.76], [6.296, 5.443, 0.935], [3.118, 1.883, 6.768], [5.223, 0.958, 5.13], [2.539, 7.536, 3.623], [7.143, 1.331, 3.255], [7.253, 4.519, 9.265], [2.922, 6.852, 8.282], [2.557, 3.092, 3.859], [4.028, 3.952, 1.293], [0.174, 7.874, 4.164], [10.103, 9.481, 9.904], [1.278, 7.626, 6.498], [6.078, 1.889, 0.265], [1.567, 9.996, 5.263], [2.741, 9.383, 0.451], [0.089, 1.304, 3.872], [9.732, 3.995, 4.041], [4.152, 1.253, 9.18], [5.831, 6.551, 8.144], [8.278, 8.24, 5.056], [8.071, 0.458, 5.493], [1.886, 9.874, 8.178], [0.384, 1.074, 7.118], [0.977, 2.946, 5.551], [9.085, 0.927, 8.663], [6.395, 6.154, 5.388], [6.529, 2.425, 6.693], [8.392, 0.557, 1.152], [0.725, 9.514, 2.23], [3.495, 1.589, 1.283], [9.426, 5.949, 6.1], [3.375, 9.947, 3.377], [6.904, 3.648, 4.433], [8.044, 3.416, 1.682], [4.44, 3.744, 5.677], [1.556, 4.754, 10.082], [7.374, 8.144, 2.436], [4.488, 4.055, 9.177], [4.025, 6.228, 10.338], [4.709, 7.437, 2.067], [5.505, 8.289, 4.448], [1.382, 7.406, 0.063], [3.928, 6.552, 5.673], [1.489, 5.364, 5.166], [3.958, 9.071, 6.275], [9.502, 8.941, 7.116], [6.541, 8.636, 7.087], [9.562, 3.602, 7.148], [0.957, 5.617, 2.294], [4.613, 5.416, 3.365], [9.179, 5.806, 0.581], [5.315, 10.033, 1.221], [6.971, 9.928, 9.324]]}}, "run_times": ["melt and quench on the learned potential PET-MAD-S 1.6 (with VASP's single points, to correct its pressure), 6 runs (100 atoms): 5,268 to 6,726 s each on 4 vCPUs (AMD EPYC).", "r²SCAN+rVV10 relaxation in VASP, 6 runs (100 atoms): 219 to 468 s each on 16 vCPUs (AMD EPYC, Intel Xeon).", "r²SCAN response to a field in VASP, 4 runs (100 atoms): 762 to 1,388 s each on 16 vCPUs (AMD EPYC, Intel Xeon).", "r²SCAN+rVV10 force constants in VASP, 4 runs (100 atoms): 402 to 619 s each on 16 vCPUs (AMD EPYC, Intel Xeon).", "r²SCAN+rVV10 elastic constants in VASP, 6 runs (100 atoms): 401 to 1,334 s each on 16 vCPUs (AMD EPYC, Intel Xeon).", "HSE06 levels in VASP, 4 runs (100 atoms): 90 to 177 s each on 16 vCPUs (AMD EPYC, Intel Xeon).", "r²SCAN+U levels in VASP, 4 runs (100 atoms): 109 to 234 s each on 4 vCPUs (AMD EPYC, Intel Xeon).", "r²SCAN+U optical spectrum in VASP, 4 runs (100 atoms): 364 to 645 s each on 16 vCPUs (AMD EPYC, Intel Xeon)."]}